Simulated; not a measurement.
{"title": "On fluorinated anatase TiO₂(101), with 10.3 F per nm², one Ti atom takes 1 I in exchange for the surface's halide", "sort": "ligand exchange", "process": "A model of a step in thermal atomic layer etching. Materials and reagents are varied systematically, so this pair needn't be a known or workable etch.", "surface": "fluorinated anatase TiO₂(101), with 10.3 F per nm². The reacting atom is one of the top Ti atoms, chosen for its bonds to F. It starts with 4 O and 2 F as neighbours, of which 1 F is terminal.", "notation": "Each energy is that of its equation's right side less the left, so it's negative where energy is released. What isn't in square brackets is a gas.", "series": [{"series": "On fluorides and fluorinated surfaces, a metal atom takes 1 I in exchange for the surface's halide", "what_changes": "the surface", "here": "fluorinated anatase TiO₂(101), with 10.3 F per nm²"}, {"series": "On fluorinated anatase TiO₂(101), with 10.3 F per nm², one Ti atom takes 1 of an anionic ligand in exchange for the surface's halide", "what_changes": "the ligand", "here": "I"}, {"series": "On fluorinated anatase TiO₂(101), with 10.3 F per nm², one Ti atom takes one I after another", "what_changes": "their number", "here": 1}], "method": {"slab": "The slab was cut from the bulk crystal, with 4 corrugated layers, of which the lowest is held. Some of the top layer's O were each exchanged for two F, at places that were sought with the learned potential PET-MAD and ranked in r²SCAN+rVV10. Its back has the same ending, which is held too. For this record DFT relaxed all but the 42 held atoms of the slab's 156 (Ti₄₈O₈₄F₂₄), in a periodic cell of 11.33 by 10.25 Å at 90° (1.16 nm²) that is 35 Å high.", "dft": "Plane-wave PAW DFT in our DFT code, with a cutoff of 570 eV (around which the plane waves fade out), a 2×2 mesh of k-points shifted from Γ by 0.5 and 0.5 of a step, Gaussian smearing of 0.02 eV and a dipole correction. Each gas is one molecule in a box, at the same cutoff. Structures were converged on r²SCAN+rVV10's own forces, to 0.03 eV/Å unless a doubt says otherwise, by our optimiser, in which a learned potential only chooses the next point. Each energy is then a single point with a search for lower electronic states, magnetic ones included. The values in HSE06-D3(BJ), rev-vdW-DF2, RPBE and ωB97M-V are such single points on r²SCAN+rVV10's structures, and not those methods' own minima or saddles. RPBE has no dispersion term, so can put a state that dispersion binds, as it does a large adsorbed molecule, far too high.", "search": "Each changed surface was searched with the potential PET-MAD-S 1.6, learned from r²SCAN without spin, with D3(BJ) added, in 144 to 576 relaxations from random starts, short hot dynamics, ligands placed anew and hops of anions. Only forms in which every ligand is whole and bonded to the reacting atom, and no other metal atom has moved by over 1.6 Å, were counted. Those counts include a deeper search, from new starts and with more moves of anions, for the surface without its Ti atom and 4 F. The vacancy was also searched without the limit on moves, which found nothing over 0.1 eV below the given form. More starts were then made from these states' forms and their relatives' (with other ligands, or more or fewer, on this slab or a like one), and most were first relaxed and ranked with a second learned potential. Such a start led DFT to the given form of [the surface without its Ti atom and 4 F]. This record's counts and times leave out that ranking, and the starts that weren't kept. Molecules' shapes and spins were searched with the learned potential OrbMol-v2. DFT relaxed the lowest one or few of each, and its own lowest is given. A lower form may exist."}, "known_errors": ["This sort missed our check against the temperatures at which chlorosilanes and TiCl₄ begin to etch fluoride powders, which tests only an order. Over 17 cases, the energy of an atom's whole removal from one flat face in r²SCAN+rVV10 put 28 of 38 like pairs (74%) in the measured order, where the mark was 75% and chance gives 50%. Those cases rest on seven slabs, and no other ligand or sort of surface was tested.", "A search with twice the effort and another seed led DFT to a form of one of the changed surfaces over 0.1 eV lower in 11 of 46 repeated cases (by up to 1.33 eV). Those repeats were made without any deeper search. On halides, slabs with 1.5 to 2.1 times the atoms changed 12 cases' energies by 0.076 eV on average (2.1% of their mean size), and by at most 0.22. VASP, on the same structures and where it found the same total moments, changed 26 cases' energies by 0.035 eV on average (1.3% of their mean size), and by at most 0.18. A finer k-mesh changed 24 cases' energies by 0.007 eV on average (0.2% of their mean size), and by at most 0.08.", "With two or more ligands on the atom, one search alone can miss a far lower form. ", "Molecules and crystals passed our check of the changes between like cases, against measured or tabulated enthalpies, which include the vibrations that these energies lack. r²SCAN+rVV10's mean errors, with their shares of the enthalpies' mean size, were 0.17 eV (5%) for 19 sublimations of halides, 0.10 eV (9%) for 13 gaseous dimers and adducts, 0.31 eV (33%) for 9 gas reactions that each exchange two to four F for Cl (half of it from InF₃ alone) and 0.33 eV (35%) for 4 reactions that form gaseous acetylacetonates. In the first two groups its values mostly lie above the enthalpies. On r²SCAN+rVV10's structures the four shares were 4, 8, 50 and 52% in HSE06-D3(BJ); 11, 10, 39 and 46% in rev-vdW-DF2; 43, 42, 41 and 53% in RPBE; 4, 5, 35 and 24% in ωB97M-V.", "Energies are electronic ones, extrapolated to no smearing, with no zero-point, thermal or entropy terms and no spin–orbit coupling. They hold for this slab and coverage, and the slab's size wasn't varied for this case.", "These are differences between minima. No barrier was calculated, nor any decomposition of the ligands, and each gas is the one written molecule, though some would condense or form larger ones."], "values": [{"quantity": "energy to take up the last ligand from its acid", "definition": "[the starting surface] + HI → [the surface with 1 I on its Ti atom and 1 F fewer] + HF", "eV": {"r²SCAN+rVV10": 0.2, "HSE06-D3(BJ)": -0.01, "rev-vdW-DF2": 0.17, "RPBE": 0.38, "ωB97M-V": 0.32}, "agreement": "The 4 methods with dispersion lie on both sides of zero, and span 0.33 eV, or 165% of r²SCAN+rVV10's value. RPBE, without dispersion, has the same sign as r²SCAN+rVV10."}, {"quantity": "energy for the atom to leave with its ligands", "definition": "[the surface with 1 I on its Ti atom and 1 F fewer] → [the surface without its Ti atom and 4 F] + TiF₃I", "eV": {"r²SCAN+rVV10": 3.63, "HSE06-D3(BJ)": 3.81, "rev-vdW-DF2": 2.96, "RPBE": 1.08, "ωB97M-V": 3.57}, "agreement": "The 4 methods with dispersion agree on the sign, and span 0.85 eV, or 23% of r²SCAN+rVV10's value. RPBE, without dispersion, has the same sign as r²SCAN+rVV10."}, {"quantity": "energy for the atom to leave as its plain halide", "definition": "[the starting surface] → [the surface without its Ti atom and 4 F] + TiF₄", "eV": {"r²SCAN+rVV10": 3.5, "HSE06-D3(BJ)": 3.53, "rev-vdW-DF2": 2.78, "RPBE": 1.11, "ωB97M-V": 3.47}, "agreement": "The 4 methods with dispersion agree on the sign, and span 0.75 eV, or 21% of r²SCAN+rVV10's value. RPBE, without dispersion, has the same sign as r²SCAN+rVV10."}, {"quantity": "energy of the whole removal from this site", "definition": "[the starting surface] + HI → [the surface without its Ti atom and 4 F] + TiF₃I + HF", "eV": {"r²SCAN+rVV10": 3.83, "HSE06-D3(BJ)": 3.8, "rev-vdW-DF2": 3.13, "RPBE": 1.46, "ωB97M-V": 3.89}, "agreement": "The 4 methods with dispersion agree on the sign, and span 0.76 eV, or 20% of r²SCAN+rVV10's value. RPBE, without dispersion, has the same sign as r²SCAN+rVV10."}, {"quantity": "energy to take up the last ligand from another reagent", "definition": "[the starting surface] + SiI₄ → [the surface with 1 I on its Ti atom and 1 F fewer] + SiFI₃", "eV": {"r²SCAN+rVV10": -0.37, "HSE06-D3(BJ)": -0.38, "rev-vdW-DF2": -0.33, "RPBE": -0.1, "ωB97M-V": -0.26}, "agreement": "The 4 methods with dispersion agree on the sign, and span 0.12 eV, or 32% of r²SCAN+rVV10's value. RPBE, without dispersion, has the same sign as r²SCAN+rVV10."}, {"quantity": "energy of the whole removal from this site by that reagent", "definition": "[the starting surface] + SiI₄ → [the surface without its Ti atom and 4 F] + TiF₃I + SiFI₃", "eV": {"r²SCAN+rVV10": 3.26, "HSE06-D3(BJ)": 3.43, "rev-vdW-DF2": 2.63, "RPBE": 0.98, "ωB97M-V": 3.31}, "agreement": "The 4 methods with dispersion agree on the sign, and span 0.80 eV, or 25% of r²SCAN+rVV10's value. RPBE, without dispersion, has the same sign as r²SCAN+rVV10."}], "notes": ["Around the vacancy, 1 of the surface's own O has changed site. That state's energy includes this, on which the methods can differ much."], "states": {"about": "All of these are r²SCAN+rVV10's, unless a key names another method. An atom's number is its place in the cell, and a bonded neighbour is any atom within about 1.3 times the sum of the covalent radii. A slab's gap and edges are those of the whole thin slab at its k-points, surface states and underside included, so they aren't the material's own. Those points omit Γ, so they can overstate even the slab's gap, and serve only to compare states. Where a molecule has no bound empty level, its LUMO is a state of its box. The dipole is the whole cell's, and is positive where its positive end is on top. Numbers differ from state to state. Positions are those of the reacting atom, its ligands and their bonded neighbours, or of the atoms around a vacancy, with the vacuum along +z.", "each": [{"state": "the starting surface", "formula": "Ti₄₈O₈₄F₂₄", "bonded_neighbours_Å": {"Ti144": "F156 1.75, F150 1.99, O138 1.93, O137 1.93, O131 1.97, O118 2.07"}, "bonds_that_tie_it_to_the_surface_Å": {"Ti144": [1.93, 1.93, 1.97, 1.99, 2.07]}, "bader_charges_e": {"Ti144": 2.42}, "gap_eV": {"r²SCAN+rVV10": 2.98, "HSE06-D3(BJ)": 4.13}, "band_edges_from_the_vacuum_eV": {"r²SCAN+rVV10": {"highest_filled": -9.61, "lowest_empty": -6.63}, "HSE06-D3(BJ)": {"highest_filled": -10.48, "lowest_empty": -6.35}}, "dipole_e_Å": -0.02, "positions_Å": "O118 7.54 7.32 17.61; O131 7.54 4.38 18.50; O137 9.43 5.88 19.04; O138 5.65 5.88 19.03; Ti144 7.54 6.17 19.33; F150 7.54 8.07 19.91; F156 7.54 5.75 21.02"}, {"state": "the surface with 1 I on its Ti atom and 1 F fewer", "formula": "Ti₄₈O₈₄IF₂₃", "other_starts_relaxed_by_dft_lie_higher_by_eV": [0.37], "bonded_neighbours_Å": {"Ti144": "O138 1.93, O137 1.93, O131 1.97, O118 2.08, F150 2.00, I156 2.57"}, "bonds_that_tie_it_to_the_surface_Å": {"Ti144": [1.93, 1.93, 1.97, 2.0, 2.08]}, "ligands'_bonds_to_metal_atoms_Å": ["I: I156–Ti144 2.57"], "rise_from_its_starting_place_Å": 0.02, "bader_charges_e": {"Ti144": 2.23, "I156": -0.3}, "gap_eV": {"r²SCAN+rVV10": 1.45, "HSE06-D3(BJ)": 2.13}, "band_edges_from_the_vacuum_eV": {"r²SCAN+rVV10": {"highest_filled": -7.82, "lowest_empty": -6.38}, "HSE06-D3(BJ)": {"highest_filled": -8.23, "lowest_empty": -6.1}}, "dipole_e_Å": 0.15, "positions_Å": "O118 7.54 7.32 17.61; O131 7.54 4.38 18.51; O137 9.43 5.89 19.04; O138 5.65 5.89 19.04; Ti144 7.54 6.16 19.34; F150 7.54 8.08 19.91; I156 7.54 5.50 21.83"}, {"state": "HI", "formula": "HI", "bonded_neighbours_Å": {"H1": "I2 1.61"}, "bader_charges_e": {"H1": -0.06, "I2": 0.06}}, {"state": "HF", "formula": "HF", "bonded_neighbours_Å": {"H1": "F2 0.92"}, "bader_charges_e": {"H1": 0.72, "F2": -0.72}}, {"state": "the surface without its Ti atom and 4 F", "formula": "Ti₄₇O₈₄F₂₀", "other_starts_relaxed_by_dft_lie_higher_by_eV": [0.09, 0.11, 0.27], "bonded_neighbours_Å": {"F151": "Ti123 1.98, Ti141 2.00", "O138": "Ti121 1.79, Ti140 1.85", "O118": "Ti124 1.79, Ti108 1.86", "O131": "Ti123 1.77, Ti121 1.84", "Ti123": "O131 1.77, O111 1.88, O115 1.97, O130 2.08, F151 1.98, F147 1.98", "Ti124": "O114 1.78, O118 1.79, O129 1.93, O127 1.93, O135 2.14", "Ti140": "O120 1.80, O137 1.84, O138 1.85, O134 1.94, O128 2.07", "Ti141": "F148 1.76, F151 2.00, F144 2.04, O134 1.86, O130 1.89, O117 2.06"}, "gap_eV": {"r²SCAN+rVV10": 2.94, "HSE06-D3(BJ)": 4.1}, "dipole_e_Å": 0.5, "positions_Å": "O118 18.85 7.41 17.59; Ti123 9.31 3.95 18.30; Ti124 18.87 9.12 18.12; O131 7.54 3.99 18.49; O138 16.89 5.73 19.19; Ti140 15.12 6.24 19.05; Ti141 11.41 6.06 19.31; F151 9.44 5.80 19.01"}, {"state": "TiF₃I", "formula": "TiIF₃", "bonded_neighbours_Å": {"Ti1": "F3 1.75, F4 1.75, F2 1.75, I5 2.56"}, "bader_charges_e": {"Ti1": 2.25, "F2": -0.6, "F3": -0.6, "F4": -0.6, "I5": -0.44}, "homo_lumo_gap_eV": {"r²SCAN+rVV10": 3.49, "HSE06-D3(BJ)": 4.39}, "positions_Å": "Ti1 8.25 8.01 8.48; F2 9.16 6.60 8.01; F3 6.78 7.51 9.29; F4 9.21 8.98 9.57; I5 7.66 9.39 6.41"}, {"state": "TiF₄", "formula": "TiF₄", "bonded_neighbours_Å": {"Ti1": "F4 1.75, F5 1.75, F3 1.75, F2 1.75"}, "bader_charges_e": {"Ti1": 2.42, "F5": -0.61}}, {"state": "SiI₄", "formula": "SiI₄", "bonded_neighbours_Å": {"Si1": "I5 2.44, I3 2.44, I2 2.44, I4 2.44"}, "bader_charges_e": {"Si1": 2.04, "I5": -0.51}}, {"state": "SiFI₃", "formula": "SiI₃F", "bonded_neighbours_Å": {"Si1": "F2 1.58, I5 2.42, I3 2.42, I4 2.42"}, "bader_charges_e": {"Si1": 2.5, "F2": -0.87, "I5": -0.54}}]}, "run_times": ["r²SCAN+rVV10 relaxation in our DFT code, with the learned potential PET-MAD choosing the steps, 11 runs (151 to 156 atoms): 128 to 523 s each on 16 vCPUs (AMD EPYC, AMD EPYC 9755, Intel Xeon).", "r²SCAN+rVV10 single point in our DFT code, with a search for lower electronic states, 11 runs (151 to 156 atoms): 358 to 1,480 s each on 16 vCPUs (AMD EPYC, AMD EPYC 9755, Intel Xeon, Intel Xeon Platinum 8488C).", "search for low forms with the learned potential PET-MAD and D3(BJ), 5 runs (151 to 156 atoms): 1,453 to 4,584 s each on 16 vCPUs (AMD EPYC, Intel Xeon).", "search for low forms with the learned potential PET-MAD and D3(BJ) (156 atoms): 3,564 s on 32 vCPUs (AMD EPYC).", "rev-vdW-DF2 single point in our DFT code, with a search for lower electronic states, 4 runs (151 to 156 atoms): 239 to 424 s each on 16 vCPUs (AMD EPYC, AMD EPYC 9755, Intel Xeon).", "RPBE single point in our DFT code, with a search for lower electronic states, 4 runs (151 to 156 atoms): 280 to 694 s each on 16 vCPUs (AMD EPYC, AMD EPYC 9755, Intel Xeon).", "HSE06-D3(BJ) single point in our DFT code, with a search for lower electronic states (156 atoms): 48 s on one H200.", "ωB97M-V single point in our DFT code, with a search for lower electronic states (156 atoms): 125 s on one H200.", "HSE06-D3(BJ) single point in our DFT code, with a search for lower electronic states, 3 runs (151 to 156 atoms): 55 to 56 s each on one H100.", "ωB97M-V single point in our DFT code, with a search for lower electronic states, 3 runs (151 to 156 atoms): 136 to 173 s each on one H100.", "search for a molecule's low forms with the learned potential OrbMol-v2, 6 runs (2 to 5 atoms): 9 to 16 s each on 8 vCPUs (AMD EPYC, Intel Xeon).", "r²SCAN+rVV10 relaxation of a molecule in our DFT code, with the learned potential OrbMol-v2 choosing the steps, 6 runs (2 to 5 atoms): 12 to 35 s each on 16 vCPUs (AMD EPYC, Intel Xeon).", "r²SCAN+rVV10 single point of a molecule in our DFT code, with a search for lower electronic states, 6 runs (2 to 5 atoms): 32 to 73 s each on 8 vCPUs (AMD EPYC).", "rev-vdW-DF2 single point of a molecule in our DFT code, with a search for lower electronic states, 6 runs (2 to 5 atoms): 18 to 40 s each on 8 vCPUs (AMD EPYC).", "RPBE single point of a molecule in our DFT code, with a search for lower electronic states, 6 runs (2 to 5 atoms): 9 to 24 s each on 8 vCPUs (AMD EPYC).", "HSE06-D3(BJ) single point of a molecule in our DFT code, with a search for lower electronic states, 2 runs (2 atoms): 19 to 23 s each on 8 vCPUs (AMD EPYC).", "ωB97M-V single point of a molecule in our DFT code, with a search for lower electronic states, 2 runs (2 atoms): 66 to 90 s each on 8 vCPUs (AMD EPYC).", "HSE06-D3(BJ) single point of a molecule in our DFT code, with a search for lower electronic states (5 atoms): 10 s on one H100.", "ωB97M-V single point of a molecule in our DFT code, with a search for lower electronic states (5 atoms): 14 s on one H100.", "HSE06-D3(BJ) single point of a molecule in our DFT code, with a search for lower electronic states, 3 runs (5 atoms): 11 to 17 s each on one H200.", "ωB97M-V single point of a molecule in our DFT code, with a search for lower electronic states, 3 runs (5 atoms): 10 to 20 s each on one H200."]}